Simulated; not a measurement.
{"formula": "NbAsO4", "space_group": "Pna2_1", "property": "relaxed structure and formation energy", "method": {"name": "r²SCAN", "program": "dft", "known_error": "On oxides and halides in our tests, it missed measured formation enthalpies by 0.07 eV per atom and volumes by 1% on average. Its competing phases and elements may have used any of our builds. Put on one zero, their energies agreed within 0.13 meV per atom in nine of ten, but about one magnetic run in fifty ended in another state."}, "notes": ["A learned potential took the relaxation's first steps, and DFT finished it. No distortion of lower symmetry was looked for, except any that an order of spins or orbitals brings, so the crystal may be unstable against one.", "The hull is built from a list of measured and predicted phases of these elements, in the same method. Most of those were relaxed by a learned potential and then loosely by DFT, which in a few left the potential's cell as it was.", "In our tests the cohesive energies of 22 transition metals missed by 0.4 eV per atom on average, and a compound carries its elements' errors in proportion.", "A label such as O1 counts that element's sites, in the structure's order.", "The formation energy is relative to bcc Nb, black As (not its usual form) and O₂ molecules.", "The relaxed crystal is itself among the listed phases, one from the Materials Project.", "In a wide-gap oxide of Ti, V, Nb, Ta, Mo or W, the gap in r²SCAN is typically 0 to 15% below the measured edge of absorption, by our tests."], "structure": {"cell": {"a": 5.477, "b": 4.931, "c": 11.917}, "sites": [["Nb", "4a", 0.1024, 0.0183, 0], ["As", "4a", 0.0766, 0.4097, 0.2519], ["O", "4a", 0.0895, 0.708, 0.4363], ["O", "4a", 0.1422, 0.2236, 0.5329], ["O", "4a", 0.1388, 0.8235, 0.8294], ["O", "4a", 0.1524, 0.1652, 0.1487]], "relaxed_in": "r²SCAN", "before_relaxation": {"source": "a calculated one from the Materials Project", "space_group": "Pna2_1", "cell": {"a": 5.578, "b": 5.063, "c": 12.056}, "sites": [["Nb", "4a", 0.112, 0.0161, 0], ["As", "4a", 0.06, 0.4019, 0.2516], ["O", "4a", 0.0801, 0.7128, 0.4389], ["O", "4a", 0.1266, 0.2284, 0.5335], ["O", "4a", 0.1499, 0.8327, 0.8302], ["O", "4a", 0.16, 0.1605, 0.1511]]}}, "values": {"formation_energy_eV_per_atom": -2.181, "energy_above_hull_meV_per_atom": 32, "cohesive_energy_eV_per_atom": 5.62, "band_gap_eV": 3.27, "gap_is_direct": false, "least_direct_gap_eV": 3.3, "density_g_per_cm3": 4.78, "volume_Å3_per_atom": 13.41, "magnetic_order": "none", "dimensions_of_bonding": 3, "is_polar": true, "nearest_neighbours_Å": {"As–O": 1.77, "Nb–O": 1.84}, "neighbours": {"Nb": "6 O at 1.84 to 2.26 Å [NbO₆ octahedron, uneven bonds, angles 78 to 100°]", "As": "3 O (1 at 1.77, 1 at 1.86 and 1 at 1.89 Å) [AsO₃ trigonal pyramid]", "O1": "2 Nb at 1.87 and 2.07 Å (129° apart)", "O2": "2 Nb at 1.84 and 2.05 Å (156° apart)", "O3": "2 As at 1.86 and 1.89 Å (115° apart) and 1 Nb at 2.26 Å", "O4": "1 As at 1.77 Å and 1 Nb at 1.93 Å (As–O–Nb 149°)"}, "shortest_distances_of_other_pairs_Å": {"Nb–Nb": 3.57}, "lowest_mixture_of_other_formulas": [{"formula": "Nb2O5", "space_group": "C2/c", "share_of_atoms": 0.583, "formation_energy_eV_per_atom": -2.889, "structure_is_from": "the Materials Project"}, {"formula": "As2O3", "space_group": "P2_1/c", "share_of_atoms": 0.417, "formation_energy_eV_per_atom": -1.265, "structure_is_from": "the Materials Project"}], "energy_above_that_mixture_meV_per_atom": 32}, "notes_on_the_results": {"notes": ["Through its 6 O, Nb shares corners with 4 Nb (Nb–O–Nb 129 to 156°) and 3 As. Through its 3 O, As shares corners with 3 Nb and 2 As (As–O–As 115°).", "Another structure of this formula, one built by analogy with a form of BiNbO₄, in space group P-1, lies 13 meV per atom below the crystal. That structure has a formation energy of −2.193 eV per atom and 13.8 Å³ per atom, and is listed with 24 atoms in its primitive cell. On its own mesh of k-points, that structure's gap is 2.6 eV in r²SCAN.", "No moments survive from a start with parallel spins.", "The band gap is indirect, from Γ to the zone-boundary point k = (0, 0.5, 0). The least direct gap lies at Γ. Here k is in the reciprocal axes of the conventional cell."]}, "run_times": {"relaxation_and_ground_state": ["The learned potential PET-MAD, first guess at the structure, which DFT may not use (24 atoms): 14 s on 4 vCPUs (Intel Xeon).", "r²SCAN single point, 2 runs (24 atoms): 31 s (120 k-points) and 50 s (36 k-points, spin-polarised) on 4 vCPUs.", "r²SCAN relaxation (24 atoms, 36 k-points, 7 steps): 23 s on 4 vCPUs (AMD EPYC 9R45).", "r²SCAN single point with band energies, 2 runs (24 atoms, 36 k-points): 24 s (bands at 35 k-points) and 83 s (bands at 70 k-points) on 4 vCPUs (Intel Xeon).", "Together these used 15 vCPU-minutes."]}}